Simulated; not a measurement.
{"formula": "CrTcF6", "space_group": "C2/m", "property": "orbital make-up of the electronic states", "method": {"name": "r²SCAN+U (U = 1 eV on Cr), with Löwdin's projections of the states", "program": "our DFT code", "known_error": "In our tests on eleven compounds of Cr to Ni, VASP's U, which acts on other orbitals than our DFT code's, gave the d states 1 to 9 points more of the valence edge, in one made the lowest empty state another band's, and moved the d states' centre up by up to 0.4 eV and the anion's p down by up to 0.6 in the five where those were compared, while another choice of orbitals often changes a share by 10 to 60% of itself."}, "notes": ["Our DFT code projects the states on free atoms' orbitals, made orthogonal by Löwdin's method, and our own script averages over energy, so counts and shares are approximate.", "A shell's centre is the mean energy of the middle 80% of its filled states, over all its element's atoms, and its marks are the means around their 10% and 90% points. Its count includes its share of the bonds, so a formally empty shell has one too.", "What a shell has below the lowest energy that is counted, as in the 2s bands of N, O and F, is left out, so its count can be short.", "Energies are from the valence-band top, and states are counted down to −12 eV. A shell may have gaps between its marks, so its centre is a mean and needn't be a level. Weight in a distant band can pull a mark far out, and the centre too.", "The U lowers the filled states of the shell that it acts on and raises the empty ones, so these figures depend on its size.", "The shares of the highest filled and the lowest empty state are means over any states that are degenerate with them. Those within 0.3 eV can differ, since a flatter band nearby can outweigh that state.", "The rest of the states lies in shells that aren't named, such as most elements' outer s, or in no orbital, as between the atoms. Most metals' empty p shells aren't projected on, so their neighbours' counts and shares take in part of that weight.", "The remaining notes are on the crystal's structure and ground state.", "r²SCAN+U can choose the wrong magnetic order, or give one to a crystal that really has none."], "caution": "The crystal's structure or ground state is in some doubt; see the notes after the results.", "values": {"filled_shells": {"Cr 3d": {"electrons_per_atom": 3.9, "centre_eV": -4.6, "lower_mark_eV": -8.3, "upper_mark_eV": -2.7}, "Tc 4d": {"electrons_per_atom": 4.9, "centre_eV": -3.48, "lower_mark_eV": -8.6, "upper_mark_eV": -0.4}, "F 2p": {"electrons_per_atom": 5.6, "centre_eV": -6.81, "lower_mark_eV": -8.6, "upper_mark_eV": -5.3}}, "shares_within_0.3_eV_of_the_valence_band_top_percent": {"Tc 4d": 78, "F 2p": 11, "Cr 3d": 9, "the rest": 2}, "shares_within_0.3_eV_of_the_conduction_band_bottom_percent": {"Cr 3d": 48, "Tc 4d": 39, "F 2p": 6, "the rest": 7}, "shares_of_the_highest_filled_state_percent": {"Tc 4d": 85, "F 2p": 14, "the rest": 1}, "shares_of_the_lowest_empty_state_percent": {"Cr 3d": 53, "Tc 4d": 35, "F 2p": 3, "the rest": 9}, "other_spins_edge_below_the_valence_band_top_eV": 1.12, "other_spins_edge_above_the_conduction_band_bottom_eV": 0.97, "top_and_bottom_have_opposite_spins": false}, "structure": {"cell": {"a": 8.975, "b": 5.589, "c": 5.112, "beta": 124.46}, "sites": [["Cr", "2a", 0, 0, 0], ["Tc", "2d", 0, 0.5, 0.5], ["F", "4i", 0.2438, 0, 0.1059], ["F", "8j", 0.067, 0.2428, 0.3147]], "relaxed_in": "r²SCAN+U (U = 1 eV on Cr)", "starting_structure": "a calculated one from the Alexandria database"}, "ground_state": {"method": "r²SCAN+U", "program": "our DFT code", "energy_above_hull_meV_per_atom": 54, "magnetic_order": "ferrimagnetic"}, "notes_on_the_results": {"notes": ["The remaining notes are on the crystal's structure and ground state.", "The electrons with a U may settle in several states, and this is the lowest that a search found in this cell.", "The crystal has moments on Tc, which has no U, and in our tests on such compounds so narrow a gap in r²SCAN+U was typically a seventh of HSE06's."]}, "run_times": {"this_property": ["Our DFT code, r²SCAN+U single point with density of states (8 atoms, 7×7×7 k-mesh, 13×13×13 k-mesh for the density of states, spin-polarised): 23 s on 16 vCPUs (AMD EPYC)."]}}